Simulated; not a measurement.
{"formula": "SrZn2Sb2", "space_group": "P-3m1", "property": "Seebeck coefficient against doping and temperature", "of": {"carriers": "holes"}, "method": {"name": "Boltzmann equation at a constant relaxation time, on r²SCAN's bands with spin–orbit coupling and without rVV10", "program": "The DFT code and BoltzTraP2 26.3.1", "known_error": "In our tests on six undoped semimetals at 300 K, it had the wrong sign in four, and missed the measured coefficients by 9 to 177 μV/K. In later tests with the DFT code on ScAs and WSi₂, whose bands overlap by over 1 eV, it had the right signs, and missed their small coefficients by up to 7 μV/K. Our only test on a doped crystal whose bands overlap by over 0.1 eV in r²SCAN was Cu₃SbSe₄, which is really a semiconductor, and there it missed measured coefficients by up to 340 μV/K."}, "notes": ["BoltzTraP2 interpolated the bands from 291 k-points that symmetry leaves distinct, and misses further points near the edges by about 3 meV.", "Each mass is that of one parabolic band with as many holes and the same conductivity or Seebeck coefficient. Those are of the holes alone, and count the undoped crystal's own among them.", "The values without an axis are for grains of all orientations side by side.", "While one sign of carrier conducts, the coefficient depends on how the relaxation time changes with energy, and not on its length. The second set of values has scattering in proportion to the density of states, which in doped crystals missed measurements by more, nearly always falling short, and sometimes had the wrong sign. Among undoped semimetals it had the measured sign in CoSi, NbP, NbAs, TaAs and ScAs, but on r²SCAN's bands not in Fe₂VAl.", "Doping only moves the Fermi level in the static crystal's bands, which is crude at 10²¹ per cm³. Phonon drag and polarons are left out, and whether the crystal can be so doped or so heated isn't calculated."], "caution": "Some of these results are doubtful; see the notes after them.", "values": {"net_doping_per_cm3": [1e+18, 1e+19, 1e+20, 1e+21], "seebeck_coefficient_microvolt_per_K": {"300 K": [-34, -23, 50, 17], "600 K": [-39, -30, 57, 36], "900 K": [-43, -35, 43, 55]}, "seebeck_coefficient_with_scattering_by_density_of_states_microvolt_per_K": {"300 K": [-64, -54, 30, -4], "600 K": [-84, -80, -5, -6], "900 K": [-76, -75, -42, -4]}, "seebeck_coefficient_by_axis_microvolt_per_K": {"a": {"300 K": [-51, -42, 42, 18], "600 K": [-63, -56, 35, 38], "900 K": [-70, -64, 11, 58]}, "c": {"300 K": [113, 108, 69, 16], "600 K": [175, 168, 116, 32], "900 K": [188, 185, 147, 49]}}, "conductivity_over_relaxation_time_1e18_per_ohm_m_s": {"300 K": [6.9, 6.6, 9.4, 52], "600 K": [9.7, 9.4, 11, 51], "900 K": [13, 13, 13, 50]}, "conductivity_over_relaxation_time_by_axis_1e18_per_ohm_m_s": {"a": {"300 K": [9.3, 8.6, 10, 52], "600 K": [13, 12, 12, 52], "900 K": [17, 17, 15, 51]}, "c": {"300 K": [2.2, 2.5, 8.4, 52], "600 K": [2.9, 3.3, 8.6, 51], "900 K": [4.0, 4.4, 9.0, 49]}}, "undoped_seebeck_coefficient_microvolt_per_K": {"300 K": -36, "600 K": -40, "900 K": -44}, "undoped_seebeck_coefficient_with_scattering_by_density_of_states_microvolt_per_K": {"300 K": -66, "600 K": -84, "900 K": -76}, "undoped_seebeck_coefficient_by_axis_microvolt_per_K": {"a": {"300 K": -52, "600 K": -64, "900 K": -70}, "c": {"300 K": 114, "600 K": 175, "900 K": 188}}, "undoped_conductivity_over_relaxation_time_1e18_per_ohm_m_s": {"300 K": 7.0, "600 K": 9.7, "900 K": 13}, "undoped_conductivity_over_relaxation_time_by_axis_1e18_per_ohm_m_s": {"a": {"300 K": 9.4, "600 K": 13, "900 K": 17}, "c": {"300 K": 2.1, "600 K": 2.9, "900 K": 4.0}}, "undoped_carriers_of_each_sign_per_cm3": {"300 K": 1.9e+19, "600 K": 3.1e+19, "900 K": 4.6e+19}, "fermi_level_below_the_valence_band_top_eV": {"300 K": [0.06, 0.07, 0.17, 0.59], "600 K": [0.05, 0.06, 0.16, 0.58], "900 K": [0.04, 0.05, 0.14, 0.56]}, "conductivity_mass_in_electron_masses": {"300 K": [0.25, 0.26, 0.31, 0.54], "600 K": [0.29, 0.3, 0.33, 0.55], "900 K": [0.33, 0.33, 0.35, 0.56]}, "seebeck_mass_in_electron_masses": {"300 K": [0.42, 0.43, 0.45, 0.58], "600 K": [0.45, 0.45, 0.46, 0.6], "900 K": [0.46, 0.46, 0.47, 0.63]}, "highest_power_factor_over_relaxation_time_1e10_W_per_m_K2_s": {"300 K": 2.7, "600 K": 8.1, "900 K": 15}, "doping_at_that_power_factor_per_cm3": {"300 K": 1e+20, "600 K": 3e+20, "900 K": 6e+20}, "seebeck_coefficient_at_that_power_factor_microvolt_per_K": {"300 K": 47, "600 K": 62, "900 K": 67}, "overlap_of_these_bands_eV": 0.14}, "structure": {"cell": {"a": 4.486, "c": 7.684}, "sites": [["Sr", "1a", 0, 0, 0], ["Zn", "2d", "1/3", "2/3", 0.3669], ["Sb", "2d", "1/3", "2/3", 0.729]], "relaxed_in": "r²SCAN+rVV10", "starting_structure": "a measured one from the Crystallography Open Database"}, "ground_state": {"method": "r²SCAN+rVV10", "program": "dft", "energy_above_hull_meV_per_atom": 0, "magnetic_order": "none"}, "notes_on_the_results": {"notes": ["The undoped crystal's own electrons and holes change the coefficient by 10 μV/K or more up to 10²⁰ per cm³ at 300 K, up to 10²⁰ at 600 K and up to 10²⁰ at 900 K, and the second set's often at heavier doping and lower temperature too. Those values, of which some even have their sign reversed, hang on the overlap, and on giving electrons and holes the same relaxation time. r²SCAN can close a real gap. HSE06 gives these bands a gap of 0.13 eV.", "The bands have an overlap of 0.14 eV, against a gap or overlap of under 0.05 eV without spin–orbit coupling. A narrow gap or an overlap can change much with the method, and these results with it.", "Within 0.3 eV of their top, the valence bands have maxima at Γ (one valley).", "If the real crystal has a gap, even HSE06 may leave it too narrow or closed, since the structure was relaxed without one, which can move the bonds that set it.", "The undoped values hang on the overlap, and the coefficient above all on the assumption that electrons and holes have the same relaxation time.", "The highest power factor is sought among the dopings of 10¹⁷ to 10²¹ per cm³ that give the coefficient the carriers' own sign, and leave the Fermi level within 0.5 eV of the overlap. At 300, 600 and 900 K its coefficient is under 100 μV/K in size, so the carriers' own conduction of heat would leave a poor thermoelectric.", "The remaining notes are on the crystal's structure and ground state.", "Learned potentials relaxed some other structures of this formula and put them higher, and DFT didn't calculate them, so one may still be lower.", "The ground state's bands, in r²SCAN+rVV10, touch or overlap only slightly, and that functional can close a real gap."]}, "run_times": {"this_property": ["r²SCAN single point, 2 runs (5 atoms): 6 s (75 k-points) and 9 s (847 k-points) on 4 vCPUs (AMD EPYC).", "r²SCAN single point with band energies, 2 runs (5 atoms, 375 k-points): 7 s (bands at 9 k-points) and 15 s (bands at 203 k-points) on 4 vCPUs (AMD EPYC).", "r²SCAN single point with band energies (5 atoms, 375 k-points, bands at 679 k-points): 8 s on 16 vCPUs (AMD EPYC).", "r²SCAN+SOC single point with band energies, 4 runs (5 atoms, 450 k-points): from 11 s (bands at 44 k-points) to 15 s (bands at 114 k-points) on 16 vCPUs (AMD EPYC), summing to 54 s.", "BoltzTraP2, band interpolation and Boltzmann transport (5 atoms, 6 bands, 291 irreducible k-points): 26 s on 4 vCPUs (Intel Xeon).", "BoltzTraP2, band interpolation and search for valleys (5 atoms, 6 bands, 291 irreducible k-points): 22 s on 4 vCPUs (Intel Xeon).", "Together these used 22 vCPU-minutes."]}}